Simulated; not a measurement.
{"formula": "ZrB12", "space_group": "Fm-3m", "property": "the bulk modulus, at the volume where the RPA's energy is least", "method": {"name": "the RPA on the bulk modulus, starting from the crystal as relaxed in r²SCAN", "program": "VASP 6.6.1; our DFT code", "by_quantity": ["bulk modulus: RPA"], "in_general": "Exact exchange plus correlation in the random-phase approximation (RPA), on r²SCAN's orbitals (usually PBEsol's with Na), at five volumes, without vibrations. The ground state's method gives the curve's shape. Against measurements listed by Goldzak et al. (2022) and Levämäki et al. (2014), it missed on average by 2% for seven simple insulators, 4% for ten nonmagnetic transition metals and 7% for five soft metals. r²SCAN missed by 3, 8 and 6%. VASP gives the exchange and correlation energies, or our DFT code for a soft metal, and the other repeats them only in a separate check. Our own scripts choose the cells, combine and extrapolate the runs, and fit the curve.", "caveats": ["The error is judged from the energies' scatter and their changes with the settings, and from the error of the volume, on which a modulus depends steeply. It leaves out the RPA's own error."]}, "notes": ["The error is judged from the energies' scatter and their changes with the settings, and from the error of the volume, on which a modulus depends steeply. It leaves out the RPA's own error. The calculations went as far as 64 k-points, with reduced cutoffs on the finest mesh."], "values": {"bulk_modulus_by_the_RPA_in_GPa": 236}, "structure": {"cell": {"a": 7.393}, "sites": [["Zr", "4a", 0, 0, 0], ["B", "48i", 0.5, 0.1696, 0.1696]], "relaxed_in": "r²SCAN", "starting_structure": "a measured one from the Crystallography Open Database"}, "notes_on_the_results": {"notes": ["VASP calculated the energy by the RPA, with exact exchange, on r²SCAN's orbitals, at 6.36, 7.03, 7.77, 8.59 and 9.49 Å³ per atom. At each volume, r²SCAN relaxed the atoms.", "Bulk modulus by the RPA: 236 ± 18 GPa, at zero pressure and without vibrations. That is at 7.76 Å³ per atom, where its energy is least.", "From the same cells r²SCAN gives 239 GPa, at its own 7.77 Å³ per atom. The two methods' own moduli differ by no more than the error, so this doesn't settle which is the larger.", "At those volumes the RPA's energy lies 249, 58, 0, 57 and 210 meV per atom above the lowest of them, and r²SCAN's figures are 256, 61, 0, 55 and 209.", "r²SCAN's curve is scaled and tilted to fit the RPA's energies, which scatter about it by 0.5 meV per atom. The symmetry is kept, so nothing here tests whether the crystal is stable."], "on_the_method": {"uncertainty_of_the_calculation": {"bulk modulus": "18 GPa"}}}, "run_times": {"this_calculation": ["Our DFT code, r²SCAN relaxation in a fixed cell, 5 runs (13 atoms, 1,024 k-points): from 5 s (1 step) to 12 s (3 steps) on 16 vCPUs, summing to 40 s."]}}